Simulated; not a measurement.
{"formula": "Sr4SnI4", "space_group": "C2/m", "property": "electric field gradients and quadrupole couplings", "method": {"name": "r²SCAN+rVV10", "program": "dft", "known_error": "In our tests on 74 crystals, 83 quadrupole couplings of various elements lay typically 10% from the measured ones, and within 25% four times in five, though small ones can be far off."}, "notes": ["The gradients are for atoms at rest. Vzz is the tensor's principal value of largest size. A coupling is the size of eQVzz/h, for the isotope's tabulated quadrupole moment Q (Stone, IAEA, INDC(NDS)-0833, 2021). A site's number counts its element's sites in the structure's order.", "Spin–orbit coupling is left out, which can move the gradients at and beside Sn and I. In our tests it moved some heavy elements' by next to nothing, and Bi's in Bi₂Se₃ by over half."], "caution": "Some of these results are doubtful; see the notes after them.", "structure": {"cell": {"a": 15.753, "b": 4.816, "c": 11.434, "beta": 118.91}, "sites": [["Sr", "4i", 0.1854, 0, 0.285], ["Sr", "4i", 0.4128, 0, 0.0963], ["Sn", "2a", 0, 0, 0], ["I", "4i", 0.195, 0, 0.7931], ["I", "4i", 0.3905, 0, 0.5817]], "relaxed_in": "r²SCAN+rVV10", "starting_structure": "a guess, made by putting other elements into another crystal's structure, and relaxing or resizing it with learned potentials"}, "values": {"sites": {"Sr1": {"Vzz_1e21_V_per_m2": -6.46, "asymmetry": 0.09, "isotope": "87Sr", "quadrupole_coupling_size_MHz": 47.6, "highest_NQR_line_MHz": 7.93}, "Sr2": {"Vzz_1e21_V_per_m2": 5.59, "asymmetry": 0.85, "isotope": "87Sr", "quadrupole_coupling_size_MHz": 41.2, "highest_NQR_line_MHz": 6.44}, "Sn": {"Vzz_1e21_V_per_m2": -3.23, "asymmetry": 0.98}, "I1": {"Vzz_1e21_V_per_m2": -8.37, "asymmetry": 0.64, "Vzz_axis": "towards a neighbouring Sr", "isotope": "127I", "quadrupole_coupling_size_MHz": 139, "highest_NQR_line_MHz": 39.1}, "I2": {"Vzz_1e21_V_per_m2": 5.05, "asymmetry": 0.12, "Vzz_axis": "towards a neighbouring Sr", "isotope": "127I", "quadrupole_coupling_size_MHz": 84.0, "highest_NQR_line_MHz": 25.1}}}, "ground_state": {"method": "r²SCAN+rVV10", "program": "dft", "energy_above_hull_meV_per_atom": 0, "magnetic_order": "none"}, "notes_on_the_results": {"notes": ["By Löwdin's projections, I1's p orbital along the axis of Vzz holds 1.81 electrons, and the two across it 1.76 each on average; I2's p orbital along the axis of Vzz holds 1.76 electrons, and the two across it 1.79 each on average. These counts move charge from anions to cations, so they compare only between sites with like neighbours, and to about 0.03 electron. In our tests an imbalance of under 0.2 electron followed the gradient poorly.", "Where the asymmetry is near 1, Vzz's sign and axis say little.", "The remaining notes are on the crystal's structure and ground state.", "In r²SCAN+rVV10, a gap as narrow as this crystal's is often half the real one, or less."]}, "run_times": {"this_property": ["r²SCAN+rVV10 single point with electric field gradients (9 atoms, 108 k-points): 46 s on 4 vCPUs (Intel Xeon).", "r²SCAN+rVV10 single point (9 atoms, 108 k-points): 52 s on 4 vCPUs (Intel Xeon).", "Together these used 6.5 vCPU-minutes."]}}